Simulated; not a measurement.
{"formula": "MnNi5Rh4", "space_group": "C2/m", "property": "magnetocrystalline anisotropy and orbital moments", "method": {"name": "r²SCAN with spin–orbit coupling, in the projected form, by second variation, summed by tetrahedra", "program": "dft", "known_error": "On 20 ferromagnetic metals in our tests, given their measured structures and orders, it had the measured easy direction for 16 and the anisotropy constant within a factor of two for 10, but another order can reverse its sign. r²SCAN has no unique form for spins that can tilt. On 60 random magnets with small cells, in the DFT code but with smearing, older PAW data and coarser k-meshes, the spin–orbit part in its multicollinear form, which we trust less, differed from the projected form's by a median of 21%, and had the other sign for 6. In the projected form, second variation came within 10% of self-consistent runs for 56 of the 58 of those that had both."}, "notes": ["The anisotropy field is 2K/M, the magnetic hardness is √(K/μ₀M²), and the bound on the energy product is for a coercivity as large as that field.", "The anisotropy is for 0 K, and includes the dipolar energy. We haven't tested the orbital moments against measurements.", "An element's sites are numbered as they come in the structure.", "The remaining notes are on the crystal's structure and ground state.", "r²SCAN can give a metal moments that are too large, or that the real one lacks, and can choose the wrong order."], "caution": "The crystal's structure or ground state is in some doubt; see the notes after the results.", "values": {"anisotropy_constant_MJ_per_m3": 1.41, "anisotropy_energy_meV_per_magnetic_atom": 0.18, "easy_axis": "[0.17 0 1]", "hard_axis": "[3 0 −2]", "direction_is_clear_of_the_k_point_error": true, "anisotropy_field_T": 3.5, "magnetic_hardness_parameter": 1.31, "bound_on_the_energy_product_kJ_per_m3": 207, "spin_magnetisation_T": 1.02, "orbital_moments_μB": {"spins along [0.17 0 1]": {"Mn": 0.019, "Ni1": 0.049, "Ni2": 0.072, "Ni3": 0.056, "Rh1": 0.044, "Rh2": 0.051}, "spins along b": {"Mn": 0.021, "Ni1": 0.064, "Ni2": 0.064, "Ni3": 0.047, "Rh1": 0.052, "Rh2": 0.048}}}, "structure": {"cell": {"a": 13.252, "b": 3.668, "c": 5.192, "beta": 101.78}, "sites": [["Mn", "2a", 0, 0, 0], ["Ni", "2c", 0, 0, 0.5], ["Ni", "4i", 0.1992, 0, 0.5998], ["Ni", "4i", 0.4002, 0, 0.2047], ["Rh", "4i", 0.2015, 0, 0.1037], ["Rh", "4i", 0.4005, 0, 0.6863]], "relaxed_in": "r²SCAN", "starting_structure": "a calculated one from the Alexandria database"}, "ground_state": {"method": "r²SCAN", "program": "dft", "energy_above_hull_meV_per_atom": 58, "magnetic_order": "ferromagnetic"}, "notes_on_the_results": {"notes": ["Spin–orbit coupling is added to the collinear state by second variation. In r²SCAN the spin moments within atomic spheres are Mn 3.67, Ni1 0.91, Ni2 0.97, Ni3 0.89, Rh1 0.74, Rh2 0.71 μB. The magnetic atoms are taken to be those of Mn, Ni1, Ni2 and Ni3.", "The easiest direction is [0.17 0 1]. Spins along b cost 0.181 meV per magnetic atom more, and along [3 0 −2], the hardest, 0.230. The barrier between the first two is K = 1.41 MJ/m³, to within about 0.05 from the k-points and how they are summed.", "In meV per magnetic atom, the energy along b less that along [0.17 0 1] is made of +0.182 from spin–orbit coupling in second variation with smearing, +0.001 from removing the smearing and −0.002 from the dipolar fields between the atoms (without a sample's shape). Half the change in each element's spin–orbit energy is Mn −0.003, Ni −0.131, Rh +0.313. That splits what two elements cause together equally between them, and would add up to the first part if second order were exact.", "Orbital moments are means over a site's atoms, projected on orthogonalised (Löwdin) atomic orbitals, in second variation, and positive where parallel to the atom's spin.", "The dipolar part is summed over the spin density of the run without spin–orbit coupling. It leaves out each atom's field on itself, taking an atom to be all the points that lie nearest to it.", "In its projected form, r²SCAN sees the spin density only along the direction that is being tested, so a tilt of the spins away from that direction has no exchange field.", "The finest k-mesh has 2,688 points. The directions' energies are summed on it by tetrahedra, which have no smearing but converge more slowly with the k-mesh. The density, the spin and orbital moments and the elements' shares have a Gaussian smearing of 0.1 eV. The PAW data and the cutoff, of 528 eV, are the defaults of the DFT code.", "The remaining notes are on the crystal's structure and ground state.", "The ground state leaves out spin–orbit coupling, which is strong on Rh, and can change or remove the moments, and with them the order and any gap."]}, "run_times": {"this_property": ["r²SCAN single point (10 atoms, 336 k-points, spin-polarised): 38 s on 8 vCPUs (Intel Xeon).", "NumPy and SciPy, dipolar sum over the spin density: 5 s on 8 vCPUs (Intel Xeon).", "r²SCAN single point with force-theorem magnetic anisotropy, continued from the converged state (10 atoms, 336 k-points, 2,688-point k-mesh for the non-self-consistent bands, spin-polarised): 5.5 min on 8 vCPUs (Intel Xeon).", "Together these used 50 vCPU-minutes."]}}